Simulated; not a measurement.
{"layers_of": "acac", "formula": "C5H7O2", "series": "Only the coverage changes.", "abbreviations": {"acac": "acetylacetonate, C5H7O2"}, "face": "Al₃Sc(111)", "about": "Part of a network of reactions for the thermal atomic layer deposition of Al3Sc on itself. The slab was cut from the crystal at rev-vdW-DF2's lattice (a = 4.094 Å), and is 7.3 Å thick, with its lowest 50% of atoms held and Al and Sc outermost. In rev-vdW-DF2 it had the lowest surface energy of 9 endings of 5 low-index faces that aren't polar, each in its smallest cell, at chemical potentials midway between those of the film's equilibria with its two neighbouring solids. In rev-vdW-DF2's tests of this slab with Cl, CO and an adatom, a finer k-mesh than the energies' moved an energy of adsorption by up to 0.03 eV (2.3%), a wider cell (where the site was the same) by 0.04 eV (2.8%), and more held layers by 0.11 eV (7.6%), where the percentages are of those energies' mean size.", "method": "Plane-wave PAW DFT in our DFT code. rev-vdW-DF2 made the structures and vibrations, from starts that learned potentials proposed, and r²SCAN+rVV10, optB88-vdW and RPBE are single points on those structures. optB88-vdW is close kin to rev-vdW-DF2, so their agreement shows little. RPBE has no dispersion, so it binds large fragments too weakly, to the slab and to each other. A star marks what is adsorbed. Energies are electronic, with no zero-point energy unless they say so. PET-MAD ran with D3 dispersion. The slab is Al84Sc28, with its lowest 56 atoms held, in a cell of 2.03 nm² by 27.5 Å, with a dipole correction. Its k-mesh is 2×2 shifted for structures and 2×2 shifted for energies, which are extrapolated from a Gaussian smearing of 0.2 eV. Each energy had a search for lower electronic states. rev-vdW-DF2's also tested for a magnet, and the other methods have spin only where it found one. Each layer is the lowest that was found with every copy whole and touching the slab, and with no atom of the slab over about 1.8 Å from its site. It has to repeat with the cell, so an order that doesn't fit is missed. Copies may not come within bonding distance, of about 1.25 single bonds, except by metal, Si or B atoms, or as bare P. Nothing here tests a layer against breaking up, or against a compound of the film. The cell holds only a few copies, and some counts can't pack evenly in it. So where the binding jumps, and by how much, depends on the cell as well as on the ligand. ", "known_errors": ["Against 9 binding energies of H, O and small molecules on Ru, Rh and Ir, derived from measurements, the mean absolute error was 0.33 eV (29% of the mean size) in rev-vdW-DF2, 0.49 (43%) in r²SCAN+rVV10, 0.33 (29%) in optB88-vdW and 0.29 (25%) in RPBE. In rev-vdW-DF2, all of them were too strong. RPBE's error is mostly that of NH₃ and two alkanes, which it binds too weakly or not at all. In rev-vdW-DF2, 7 differences between them of over 0.2 eV (0.61 on average) were 25% off, and 100% had the right sign. So rev-vdW-DF2 missed our pass mark (0.2 eV and 25%, with differences under 50% off and 85% right in sign). Trends between faces are barely tested. No measured case had a halogen, a precursor or a large ligand, or was on Mo or a compound.", "Against the 7 densest layers seen in vacuum on Ru and Rh, the mean absolute error was 0.10 of a layer (17% of the mean size) in rev-vdW-DF2, 0.14 (23%) in r²SCAN+rVV10, 0.10 (17%) in optB88-vdW and 0.08 (14%) in RPBE. Ours end where one more molecule binds by under 30 kT, partly at assumed temperatures, and Cl's and Br's were 56% and 31% too dense in rev-vdW-DF2, though slow sticking may limit the measured ones. Against 2 measured falls of binding with coverage on Ru, the mean absolute error was 0.18 eV (41% of the mean size) in rev-vdW-DF2, 0.15 (34%) in r²SCAN+rVV10, 0.18 (40%) in optB88-vdW and 0.07 (16%) in RPBE. So rev-vdW-DF2 met our pass mark (20% in the layers, and 0.2 eV and 50% in the falls). No measured case was of a large ligand, or on Mo or a compound.", "For 42 random fragments and faces, a search twice as long from another seed differed by 0.010 eV a copy on average over 216 counts (4% of their mean change with coverage), and 0.24 at worst, where no atom of the slab had moved by over 0.8 Å. Where one had, it was 0.037 eV a copy on average over 69 counts (11% of their mean change with coverage), and 0.23 at worst.", "In 54 random cases with no spin in the narrower cells, VASP's r²SCAN+rVV10 gave the changes in a copy's mean energy with coverage within 0.011 eV of this program's on average (2.4% of their mean size), and 0.05 eV at worst."], "search": "At each count the learned potential PET-MAD began 48 to 112 relaxations, of ordered and random arrangements and of changes to the lowest. Another learned potential also ranked the lowest, with short anneals. DFT relaxed up to 5 of each count, and a lower one may exist.", "reaction": "5 CH4(g) + 2 H2O(g) → acac* + 8.5 H2(g)", "how_to_read": "A further copy's energy is the mean for those added since the row before. Structures have z from the clean slab's highest atom, and leave out H. Distances between copies leave out H.", "clean_face_in_rev-vdW-DF2": {"sides_Å": [[15.32, 0.0], [-7.66, 13.27]], "repeats_of_its_smallest_cell": 7, "work_function_eV": 4.43, "highest_atoms_Å": "Sc -3.28 9.48 -0.19; Sc 2.19 11.38 -0.19; Sc 1.10 5.69 -0.19; Sc 6.57 7.58 -0.19; Sc -7.66 13.27 -0.19; Sc 5.47 1.90 -0.19; Sc 10.95 3.79 -0.19; Al 11.47 6.64 0.00; Al 1.62 8.54 0.00; Al 0.53 2.85 0.00; Al 6.00 4.75 0.00; Al 7.10 10.43 0.00; Al -2.75 12.33 0.00; Al 10.38 0.95 0.00; Al -1.08 7.60 0.00; Al 4.39 9.50 0.00; Al 3.30 3.81 0.00; Al 8.77 5.71 0.00; Al -5.46 11.39 0.00; Al 7.68 0.02 0.00; Al 13.15 1.92 0.00; Al -0.54 10.41 0.00; Al 4.93 12.30 0.00; Al 3.84 6.62 0.00; Al 9.31 8.51 0.00; Al 2.74 0.93 0.00; Al 8.22 2.83 0.00; Al -1.63 4.72 0.00"}, "layers": [{"copies": 1, "per_nm²": 0.5, "each_further_copy_eV": {"rev-vdW-DF2": 2.88, "r²SCAN+rVV10": 3.48, "optB88-vdW": 2.62, "RPBE": 4.99, "range": "2.37 eV, 68% of their mean size (0.86 eV without RPBE)", "signs": "agree"}, "in_rev-vdW-DF2": {"copies_by_their_bonds": {"O to 1 Al and 1 Sc (×2)": 1}, "bonds_to_the_slab_Å": {"O–Al": "1.95", "O–Sc": "2.17"}, "mean_bader_charge_e": -1.36, "work_function_eV": 3.85, "largest_move_of_a_slab_atom_Å": 0.23, "structure_Å": "C 6.84 7.90 3.45; C 7.08 9.17 2.73; O 7.02 9.08 1.40; C 7.35 10.39 3.36; C 7.55 11.61 2.72; C 7.79 12.89 3.44; O 7.53 11.72 1.40"}}, {"copies": 2, "per_nm²": 1.0, "each_further_copy_eV": {"rev-vdW-DF2": 2.99, "r²SCAN+rVV10": 3.54, "optB88-vdW": 2.69, "RPBE": 5.73, "range": "3.04 eV, 81% of their mean size (0.85 eV without RPBE)", "signs": "agree"}, "mean_of_all_copies_eV": {"rev-vdW-DF2": 2.93, "r²SCAN+rVV10": 3.51, "optB88-vdW": 2.65, "RPBE": 5.36}, "in_rev-vdW-DF2": {"copies_by_their_bonds": {"C to 1 Al; O to 1 Al and 1 Sc (×2)": 1, "C to 1 Al and 1 Sc; O to 1 Al and 1 Sc (×2)": 1}, "bonds_to_the_slab_Å": {"C–Al": "2.10 to 2.20", "C–Sc": "2.61", "O–Al": "1.85 to 1.93", "O–Sc": "2.10 to 2.14"}, "to_the_nearest_other_copy_Å": "3.46", "mean_bader_charge_e": -2.33, "work_function_eV": 3.85, "largest_move_of_a_slab_atom_Å": 0.31, "structure_Å": "C 5.18 6.63 3.08; C 4.47 7.65 2.24; O 5.30 8.39 1.43; C 3.13 7.90 2.34; C 2.34 9.02 1.79; C 1.41 9.58 2.86; O 3.20 10.11 1.31; C 3.82 1.09 3.21; C 3.21 2.13 2.33; O 4.06 2.62 1.37; C 1.94 2.58 2.47; C 1.32 3.76 1.80; C 0.41 4.50 2.76; O 2.35 4.68 1.34"}}, {"copies": 3, "per_nm²": 1.5, "each_further_copy_eV": {"rev-vdW-DF2": 3.09, "r²SCAN+rVV10": 3.67, "optB88-vdW": 2.73, "RPBE": 5.5, "range": "2.77 eV, 74% of their mean size (0.94 eV without RPBE)", "signs": "agree"}, "mean_of_all_copies_eV": {"rev-vdW-DF2": 2.99, "r²SCAN+rVV10": 3.56, "optB88-vdW": 2.68, "RPBE": 5.41}, "in_rev-vdW-DF2": {"copies_by_their_bonds": {"C to 1 Al; O to 1 Al and 1 Sc (×2)": 2, "C to 1 Al; O to 1 Al and 1 Sc; O to 2 Al and 1 Sc": 1}, "bonds_to_the_slab_Å": {"C–Al": "2.11 to 2.14", "O–Al": "1.84 to 2.07", "O–Sc": "2.10 to 2.18"}, "to_the_nearest_other_copy_Å": "3.79 to 3.85", "mean_bader_charge_e": -2.39, "work_function_eV": 3.66, "largest_move_of_a_slab_atom_Å": 0.32, "structure_Å": "C 4.14 1.21 3.28; C 3.38 2.16 2.41; O 4.15 2.71 1.40; C 2.09 2.51 2.60; C 1.32 3.58 1.91; C 0.39 4.26 2.91; O 2.23 4.60 1.37; C 12.15 3.03 3.26; C 11.75 1.88 2.39; O 10.84 2.25 1.41; C 12.15 0.60 2.56; C 11.65 -0.63 1.91; C 11.52 -1.74 2.95; O 10.30 -0.40 1.34; C 6.68 8.93 3.26; C 7.81 9.39 2.41; O 7.71 9.00 1.07; C 8.90 10.08 2.79; C 10.12 10.28 1.96; C 11.29 10.62 2.87; O 10.45 9.00 1.29"}}, {"copies": 4, "per_nm²": 2.0, "each_further_copy_eV": {"rev-vdW-DF2": 3.03, "r²SCAN+rVV10": 3.68, "optB88-vdW": 2.74, "RPBE": 5.14, "range": "2.40 eV, 66% of their mean size (0.94 eV without RPBE)", "signs": "agree"}, "mean_of_all_copies_eV": {"rev-vdW-DF2": 3.0, "r²SCAN+rVV10": 3.59, "optB88-vdW": 2.7, "RPBE": 5.34}, "in_rev-vdW-DF2": {"copies_by_their_bonds": {"C to 1 Al; O to 1 Al and 1 Sc (×2)": 2, "C to 1 Al; O to 1 Al and 1 Sc; O to 2 Al and 1 Sc": 1, "O to 1 Al and 1 Sc; O to 1 Sc": 1}, "bonds_to_the_slab_Å": {"C–Al": "2.11 to 2.15", "O–Al": "1.85 to 2.04", "O–Sc": "2.07 to 2.22"}, "to_the_nearest_other_copy_Å": "3.61 to 3.92", "mean_bader_charge_e": -2.06, "work_function_eV": 3.3, "largest_move_of_a_slab_atom_Å": 0.38, "structure_Å": "C -3.35 11.08 3.12; C -2.12 11.21 2.29; O -1.92 10.15 1.42; C -1.24 12.24 2.41; C 0.11 12.40 1.82; C 1.08 12.90 2.88; O 0.62 11.11 1.30; C -0.01 1.76 3.18; C 1.20 1.98 2.34; O 1.14 1.36 1.08; C 2.29 2.71 2.65; C 3.54 2.80 1.87; C 4.69 3.22 2.79; O 3.88 1.47 1.30; C 7.18 6.03 4.25; C 6.52 6.92 3.23; O 7.00 6.87 2.05; C 5.45 7.76 3.60; C 4.75 8.60 2.75; C 3.68 9.51 3.24; O 5.02 8.63 1.45; C -4.43 5.44 3.13; C -3.21 5.54 2.28; O -3.00 4.45 1.47; C -2.32 6.58 2.36; C -0.97 6.69 1.78; C 0.00 7.28 2.80; O -0.46 5.37 1.36"}}, {"copies": 5, "per_nm²": 2.5, "each_further_copy_eV": {"rev-vdW-DF2": 3.56, "r²SCAN+rVV10": 4.1, "optB88-vdW": 3.15, "RPBE": 6.5, "range": "3.35 eV, 77% of their mean size (0.95 eV without RPBE)", "signs": "agree"}, "mean_of_all_copies_eV": {"rev-vdW-DF2": 3.11, "r²SCAN+rVV10": 3.7, "optB88-vdW": 2.79, "RPBE": 5.57}, "in_rev-vdW-DF2": {"copies_by_their_bonds": {"C to 1 Al; O to 1 Al and 1 Sc (×2)": 3, "C to 1 Al; O to 1 Al and 1 Sc; O to 2 Al and 1 Sc": 1, "O to 1 Al and 1 Sc; O to 1 Sc": 1}, "bonds_to_the_slab_Å": {"C–Al": "2.12 to 2.14", "O–Al": "1.84 to 2.05", "O–Sc": "2.08 to 2.25"}, "to_the_nearest_other_copy_Å": "2.76 to 3.73", "mean_bader_charge_e": -2.12, "work_function_eV": 3.25, "largest_move_of_a_slab_atom_Å": 0.39, "structure_Å": "C 0.33 1.38 3.52; C 1.45 1.60 2.56; O 1.43 0.73 1.49; C 2.40 2.54 2.72; C 3.64 2.73 1.93; C 4.76 3.18 2.85; O 4.02 1.43 1.34; C -3.34 11.53 3.09; C -2.10 11.64 2.28; O -2.14 11.02 1.01; C -1.00 12.32 2.61; C 0.27 12.37 1.84; C 1.42 12.77 2.74; O 0.59 11.04 1.28; C 7.81 8.44 4.35; C 6.84 8.01 3.30; O 7.30 7.87 2.11; C 5.48 7.77 3.63; C 4.49 7.39 2.74; C 3.10 7.11 3.19; O 4.73 7.30 1.43; C -0.08 5.16 3.38; C -0.91 6.02 2.48; O -0.21 6.48 1.38; C -2.20 6.31 2.70; C -3.08 7.23 1.94; C -4.08 7.87 2.89; O -2.24 8.27 1.32; C 12.20 3.22 2.66; C 12.11 1.98 1.79; O 10.73 2.03 1.23; C 12.23 0.79 2.69; C 12.97 -0.31 2.50; C 13.10 -1.46 3.45; O 13.68 -0.50 1.33"}}, {"copies": 6, "per_nm²": 3.0, "each_further_copy_eV": {"rev-vdW-DF2": 3.7, "r²SCAN+rVV10": 4.6, "optB88-vdW": 3.34, "RPBE": 5.68, "range": "2.34 eV, 54% of their mean size (1.26 eV without RPBE)", "signs": "agree"}, "mean_of_all_copies_eV": {"rev-vdW-DF2": 3.21, "r²SCAN+rVV10": 3.85, "optB88-vdW": 2.88, "RPBE": 5.59}, "in_rev-vdW-DF2": {"copies_by_their_bonds": {"O to 1 Al and 1 Sc; O to 1 Sc": 2, "C to 1 Al; O to 1 Al and 1 Sc (×2)": 2, "O to 1 Al and 1 Sc (×2)": 2}, "bonds_to_the_slab_Å": {"C–Al": "2.07 to 2.12", "O–Al": "1.86 to 2.00", "O–Sc": "2.08 to 2.27"}, "to_the_nearest_other_copy_Å": "3.07 to 3.45", "mean_bader_charge_e": -1.66, "work_function_eV": 2.82, "largest_move_of_a_slab_atom_Å": 0.44, "structure_Å": "C 11.71 2.80 4.49; C 10.97 3.48 3.37; O 11.36 3.23 2.18; C 9.89 4.33 3.68; C 9.10 5.00 2.75; C 7.94 5.84 3.16; O 9.35 4.90 1.45; C 0.54 9.97 2.65; C -0.25 10.97 1.81; O 0.65 12.14 1.41; C -1.33 11.47 2.70; C -2.64 11.53 2.46; C -3.69 11.99 3.42; O -3.15 11.20 1.22; C 2.82 12.01 3.86; C 3.95 12.35 2.96; O 3.77 12.13 1.66; C 5.13 12.86 3.49; C 6.26 13.25 2.77; C 7.44 13.92 3.37; O 6.30 13.09 1.46; C 7.38 1.50 4.06; C 6.24 1.84 3.14; O 6.36 1.49 1.91; C 5.11 2.55 3.61; C 4.06 3.01 2.84; C 2.85 3.64 3.45; O 4.03 2.88 1.52; C 7.67 10.26 3.35; C 6.73 9.39 2.59; O 7.10 9.13 1.33; C 5.57 8.85 3.14; C 4.68 7.93 2.58; C 3.47 7.46 3.32; O 4.93 7.33 1.41; C -0.25 5.00 3.24; C -1.00 5.95 2.36; O -0.20 6.53 1.39; C -2.31 6.24 2.53; C -3.13 7.24 1.82; C -4.07 7.94 2.80; O -2.25 8.27 1.23"}}, {"copies": 7, "per_nm²": 3.4, "mean_of_all_copies_eV": {"rev-vdW-DF2": 3.36, "r²SCAN+rVV10": 3.98, "optB88-vdW": 3.01, "RPBE": 5.84}, "in_rev-vdW-DF2": {"copies_by_their_bonds": {"O to 1 Al and 1 Sc; O to 1 Sc": 3, "O to 1 Al; O to 1 Sc": 1, "C to 1 Al; O to 1 Al and 1 Sc; O to 2 Al and 1 Sc": 1, "C to 1 Al and 1 Sc; C to 1 Sc; H to 1 Sc; O to 1 Al and 1 Sc (×2)": 1, "C to 1 Al; O to 1 Al and 1 Sc (×2)": 1}, "bonds_to_the_slab_Å": {"C–Al": "2.12 to 2.19", "C–Sc": "2.54 to 2.77", "H–Sc": "2.23", "O–Al": "1.80 to 2.00", "O–Sc": "2.08 to 2.29"}, "to_the_nearest_other_copy_Å": "2.72 to 3.28", "mean_bader_charge_e": -1.66, "work_function_eV": 2.73, "largest_move_of_a_slab_atom_Å": 1.32, "structure_Å": "C 4.11 12.85 3.13; C 5.53 13.09 2.74; O 5.81 13.02 1.45; C 6.51 13.34 3.69; C 7.87 13.54 3.41; C 8.85 13.59 4.57; O 8.35 13.63 2.21; C -0.37 8.30 5.31; C 0.31 7.76 4.09; O -0.33 8.00 2.98; C 1.54 7.11 4.20; C 2.28 6.47 3.17; C 3.70 6.06 3.40; O 1.78 6.26 2.01; C 11.58 2.66 4.54; C 10.87 3.31 3.38; O 11.33 3.11 2.20; C 9.73 4.10 3.66; C 8.98 4.80 2.73; C 7.77 5.58 3.14; O 9.31 4.79 1.45; C 7.03 1.52 4.25; C 5.97 1.81 3.22; O 6.31 1.66 1.99; C 4.69 2.26 3.61; C 3.70 2.69 2.74; C 2.34 3.08 3.19; O 3.90 2.75 1.42; C -0.73 4.42 3.16; C -1.47 5.44 2.38; O -0.85 5.93 1.19; C -2.66 5.97 2.70; C -3.41 7.00 1.97; C -4.39 7.69 2.89; O -2.53 8.06 1.39; C 1.43 10.68 2.54; C 0.29 11.28 1.73; O 0.83 12.60 1.29; C -0.85 11.47 2.69; C -2.18 11.39 2.50; C -3.19 11.62 3.58; O -2.74 11.13 1.28; C 8.88 10.42 2.57; C 7.68 9.88 1.80; O 8.02 8.55 1.26; C 6.54 9.84 2.73; C 5.36 9.23 2.55; C 4.30 9.20 3.61; O 5.09 8.57 1.37"}}, {"copies": 8, "per_nm²": 3.9, "mean_of_all_copies_eV": {"rev-vdW-DF2": 3.62, "r²SCAN+rVV10": 4.24, "optB88-vdW": 3.26, "RPBE": 6.22}, "in_rev-vdW-DF2": {"copies_by_their_bonds": {"O to 1 Al and 1 Sc; O to 1 Sc": 3, "O to 1 Al and 1 Sc (×2)": 2, "O to 1 Sc; O to 2 Al and 1 Sc": 1, "O to 1 Al; O to 1 Al and 1 Sc": 1, "C to 1 Al; O to 1 Al and 1 Sc (×2)": 1}, "bonds_to_the_slab_Å": {"C–Al": "2.09", "O–Al": "1.87 to 2.30", "O–Sc": "2.08 to 2.39"}, "to_the_nearest_other_copy_Å": "2.69 to 3.14", "mean_bader_charge_e": -1.47, "work_function_eV": 2.66, "largest_move_of_a_slab_atom_Å": 0.6, "structure_Å": "C 3.13 15.73 3.92; C 3.47 14.76 2.84; O 3.27 15.16 1.57; C 3.89 13.49 3.24; C 4.07 12.34 2.51; C 4.74 11.12 3.01; O 3.70 12.35 1.20; C 6.03 8.54 4.56; C 6.56 7.76 3.39; O 6.21 8.12 2.20; C 7.44 6.69 3.64; C 8.08 5.94 2.67; C 8.99 4.82 3.01; O 7.89 6.16 1.37; C -1.18 8.59 3.11; C -0.39 7.36 2.80; O -0.29 7.03 1.51; C 0.18 6.56 3.77; C 0.91 5.38 3.52; C 1.38 4.57 4.71; O 1.11 4.86 2.35; C 6.92 13.86 4.66; C 7.30 13.08 3.43; O 7.12 13.62 2.27; C 7.91 11.82 3.59; C 8.33 10.97 2.58; C 9.01 9.69 2.83; O 8.16 11.30 1.27; C 1.73 10.24 3.66; C 2.18 9.15 2.75; O 2.10 9.40 1.42; C 2.79 8.01 3.27; C 3.18 6.88 2.58; C 4.05 5.80 3.11; O 2.80 6.73 1.28; C -4.20 7.41 4.49; C -3.68 6.61 3.33; O -4.05 7.03 2.15; C -2.89 5.48 3.57; C -2.43 4.55 2.65; C -1.59 3.40 3.03; O -2.77 4.66 1.35; C 2.15 1.37 3.28; C 3.50 1.71 2.79; O 3.73 1.56 1.50; C 4.47 2.16 3.67; C 5.77 2.55 3.34; C 6.66 3.04 4.46; O 6.24 2.53 2.14; C -3.60 11.52 3.40; C -2.52 11.71 2.39; O -2.67 11.05 1.20; C -1.45 12.50 2.60; C -0.24 12.64 1.77; C 0.82 13.30 2.63; O 0.25 11.34 1.24"}}, {"copies": 9, "per_nm²": 4.4, "mean_of_all_copies_eV": {"rev-vdW-DF2": 4.23, "r²SCAN+rVV10": 4.85, "optB88-vdW": 3.86, "RPBE": 7.01}, "in_rev-vdW-DF2": {"copies_by_their_bonds": {"O to 1 Al and 1 Sc; O to 1 Sc": 1, "C to 1 Al and 1 Sc; C to 2 Al; C to 2 Al and 1 Sc; O to 1 Al and 1 Sc (×2)": 1, "O to 1 Al (×2)": 1, "O to 1 Al": 1, "O to 1 Al and 1 Sc (×2)": 1, "C to 1 Al (×2); C to 1 Sc; O to 1 Al and 1 Sc (×2)": 1, "C to 1 Al and 1 Sc; C to 2 Al and 1 Sc (×2); H to 1 Sc; O to 1 Al and 1 Sc (×2)": 1, "C to 1 Sc; O to 2 Al and 1 Sc (×2)": 1, "C to 1 Al and 1 Sc; C to 1 Sc; H to 1 Sc; O to 1 Al and 1 Sc; O to 2 Al and 1 Sc": 1}, "bonds_to_the_slab_Å": {"C–Al": "2.02 to 2.40", "C–Sc": "2.35 to 2.79", "H–Sc": "2.13 to 2.29", "O–Al": "1.80 to 2.05", "O–Sc": "2.01 to 2.47"}, "to_the_nearest_other_copy_Å": "2.70 to 2.91", "work_function_eV": 2.73, "largest_move_of_a_slab_atom_Å": 1.67, "structure_Å": "C 10.20 3.02 5.77; C 10.84 2.84 4.43; O 10.39 3.58 3.44; C 11.91 1.96 4.26; C 12.64 1.76 3.08; C 13.97 1.14 3.15; O 12.25 2.18 1.88; C 1.76 9.53 2.85; C 1.16 9.46 1.47; O 0.61 10.74 1.08; C 0.06 8.43 1.33; C -1.33 9.06 1.48; C -1.60 9.53 2.90; O -2.24 7.97 1.16; C 11.37 9.35 5.29; C 10.48 8.60 4.34; O 10.61 8.85 3.07; C 9.59 7.65 4.83; C 8.91 6.75 3.99; C 8.10 5.65 4.57; O 9.02 6.76 2.71; C 4.76 6.57 4.86; C 3.40 6.72 4.21; O 3.34 6.81 2.90; C 2.36 6.81 5.13; C 0.94 7.03 5.07; C 0.26 7.26 6.42; O 0.23 7.06 4.05; C -5.90 15.58 3.92; C -6.09 14.40 3.02; O -6.24 14.59 1.68; C -6.30 13.16 3.57; C -6.45 11.96 2.89; C -6.82 10.78 3.73; O -6.26 11.89 1.56; C 4.65 11.59 3.00; C 5.00 11.24 1.55; O 3.99 10.30 1.07; C 6.38 10.61 1.43; C 6.55 9.12 1.62; C 6.14 8.44 2.89; O 7.91 8.74 1.24; C 7.41 2.74 2.86; C 7.62 2.07 1.51; O 6.75 0.95 1.28; C 9.09 1.61 1.35; C 9.09 0.08 1.44; C 8.82 -0.31 2.89; O 10.43 -0.33 1.02; C 4.45 -0.90 3.06; C 4.26 0.39 2.39; O 4.08 0.37 0.99; C 4.49 1.61 2.94; C 4.57 2.84 2.22; C 4.63 4.08 3.04; O 3.65 2.91 1.09; C 1.19 4.99 2.18; C -0.14 4.44 1.70; O -0.64 5.46 0.62; C -1.08 4.58 2.83; C -2.34 5.05 2.75; C -2.99 5.80 3.87; O -3.05 5.05 1.56"}}], "denser_layers": "The search stopped once further copies bound over 3.5 eV more weakly than a lone one on PET-MAD. ", "lower_structures": ["In rev-vdW-DF2, with 9 in the cell, a start in which two copies came within bonding distance ended 1.52 eV a cell lower, so that layer is at best metastable."], "whether_the_methods_agree_on_further_copies": {"margin_eV": 0.05, "on_each_member's_sign": {"agree": 6, "disagree": 0}, "on_each_pair's_order": {"agree": 10, "disagree": 4, "too_close_to_tell": 1}}, "doubts": ["Some of these results are doubtful; see the notes after them."], "notes_on_the_results": {"doubts": ["With 7, 9 in the cell, atoms of the slab move by up to 1.7 Å, which the listed structures don't show. So those energies include a lifting of atoms or a rebuilding of the face, which wasn't searched for itself. They can lie several eV a cell above the lowest, so no further copy's energy is listed between such a row and the next."]}, "run_times": ["a search for a fragment's layers with the learned potential PET-MAD (252 atoms): 11,792 s on 16 vCPUs (AMD EPYC).", "anneals by molecular dynamics, and relaxations with a learned potential, and not DFT, 9 runs (126 to 238 atoms): 95 to 170 s each on one shared H100.", "relaxations with a learned potential, and not DFT, 9 runs (126 to 238 atoms): 2 to 7 s each on one shared H100.", "rev-vdW-DF2 relaxation of a slab in our DFT code, 39 runs (112 to 238 atoms): 53 to 1,011 s each on 16 vCPUs (AMD EPYC).", "rev-vdW-DF2 single point on a slab in our DFT code, with a search for lower electronic states, 11 runs (112 to 238 atoms): 47 to 711 s each on 16 vCPUs (AMD EPYC).", "r²SCAN+rVV10 single point on a slab in our DFT code, with a search for lower electronic states, 10 runs (112 to 238 atoms): 133 to 262 s each on 16 vCPUs (AMD EPYC).", "optB88-vdW single point on a slab in our DFT code, with a search for lower electronic states, 10 runs (112 to 238 atoms): 37 to 126 s each on 16 vCPUs (AMD EPYC, Intel Xeon).", "RPBE single point on a slab in our DFT code, with a search for lower electronic states, 10 runs (112 to 238 atoms): 35 to 56 s each on 16 vCPUs (AMD EPYC, Intel Xeon)."]}